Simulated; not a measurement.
{"formula": "VW4Mo", "space_group": "P-3m1", "property": "orbital make-up of the electronic states", "method": {"name": "r²SCAN, with Löwdin's projections of the states", "program": "our DFT code", "known_error": "In our tests on 61 crystals, our DFT code and VASP agreed within 0.05 eV on a centre and 1 point on a share nine times in ten, but another choice of orbitals often changes a share by 10 to 60% of itself, and typically moves a centre by 0.1 eV, or by 0.3 for an early metal's d and 0.7 for a metal's p."}, "notes": ["Our DFT code projects the states on free atoms' orbitals, made orthogonal by Löwdin's method, and our own script averages over energy, so counts and shares are approximate.", "A shell's centre is the mean energy of the middle 80% of its filled states, over all its element's atoms, and its marks are the means around their 10% and 90% points. Its count includes its share of the bonds, so a formally empty shell has one too.", "Energies are from the Fermi level, and states are counted down to −17 eV. A shell may have gaps between its marks, so its centre is a mean and needn't be a level. Weight in a distant band can pull a mark far out, and the centre too.", "Densities of states are of both spins, and are converged to about 5%, except beside narrow peaks and in dips. Those at the Fermi level are averaged over about 0.1 eV, so beside a steep edge they take in its tail.", "The rest of the states lies in shells that aren't named, such as most elements' outer s, or in no orbital, as between the atoms. Most metals' empty p shells aren't projected on, so their neighbours' counts and shares take in part of that weight.", "These states are calculated without spin–orbit coupling, which would split W 5d."], "structure": {"cell": {"a": 4.436, "c": 5.43}, "sites": [["V", "1a", 0, 0, 0], ["W", "2d", "1/3", "2/3", 0.1629], ["W", "2d", "1/3", "2/3", 0.6682], ["Mo", "1b", 0, 0, 0.5]], "relaxed_in": "r²SCAN", "starting_structure": "a calculated one from the Alexandria database"}, "values": {"filled_shells": {"V 3d": {"electrons_per_atom": 3.8, "centre_eV": -1.94, "lower_mark_eV": -4.3, "upper_mark_eV": -0.7}, "W 5d": {"electrons_per_atom": 4.9, "centre_eV": -2.91, "lower_mark_eV": -4.9, "upper_mark_eV": -1.1}, "Mo 4d": {"electrons_per_atom": 5.3, "centre_eV": -2.85, "lower_mark_eV": -5.1, "upper_mark_eV": -1.0}}, "states_at_the_fermi_level_per_eV_per_atom": 0.37, "mean_states_per_eV_per_atom_in_ranges_from_the_fermi_level": {"−1.5 to 0 eV": 0.8, "−0.3 to 0 eV": 0.35, "0 to 0.3 eV": 0.41, "0 to 1.5 eV": 0.66}, "shares_at_the_fermi_level_percent": {"W 5d": 47, "V 3d": 21, "Mo 4d": 13, "the rest": 19}, "states_at_the_fermi_level_per_eV_per_atom_of_its_element": {"V 3d": 0.47, "W 5d": 0.26, "Mo 4d": 0.29}}, "ground_state": {"method": "r²SCAN", "program": "our DFT code", "energy_above_hull_meV_per_atom": 1, "magnetic_order": "none"}, "notes_on_the_results": {"notes": ["Within 1.5 eV of the Fermi level the density of states, per eV and atom and averaged over about 0.1 eV, is highest (1.44) at the lower end of that range. Within 1.5 eV of the Fermi level it is lowest (0.34) at −0.10 eV."]}, "run_times": {"this_property": ["Our DFT code, r²SCAN single point with density of states (6 atoms, 567 k-points, 3,468-point k-mesh for the density of states): 11 s on 16 vCPUs (AMD EPYC)."]}}